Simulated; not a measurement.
{"formula": "Ba2Ag3AuIn4", "space_group": "P-4m2", "property": "Mössbauer parameters", "of": {"nucleus": "197Au"}, "method": {"name": "r²SCAN", "program": "dft", "known_error": "Those of linear gold(I) were 11 to 38% too small, and those of square-planar gold(III) up to 1.9 mm/s off, most of all where the measured one is near zero."}, "notes": ["Spin–orbit coupling is left out, which can move the gradients at and beside Au and In. In our tests it moved some heavy elements' by next to nothing, and Bi's in Bi₂Se₃ by over half.", "The line was fitted to shifts from −1.47 to +2.45 mm/s, so one outside that range may be further off."], "values": {"sites": {"Au": {"isomer_shift_mm_per_s": null, "quadrupole_splitting_mm_per_s": 0.72, "Vzz_1e21_V_per_m2": 6.82, "asymmetry": 0, "Vzz_axis": "along c"}}}, "structure": {"cell": {"a": 4.832, "c": 11.51}, "sites": [["Ba", "2g", 0, 0.5, 0.2447], ["Ag", "1a", 0, 0, 0], ["Ag", "2g", 0, 0.5, 0.6344], ["Au", "1b", 0.5, 0.5, 0], ["In", "1c", 0.5, 0.5, 0.5], ["In", "1d", 0, 0, 0.5], ["In", "2g", 0, 0.5, 0.8802]], "relaxed_in": "r²SCAN", "starting_structure": "a calculated one from the Alexandria database"}, "ground_state": {"method": "r²SCAN", "program": "dft", "energy_above_hull_meV_per_atom": 39, "magnetic_order": "none"}, "notes_on_the_results": {"notes": ["The parameters are for atoms at rest. Velocities are for the γ ray of 77.3 keV. The splitting has the sign of eQVzz, for the ground level's tabulated quadrupole moment Q of +547 mb (Stone, IAEA, INDC(NDS)-0833, 2021).", "At Au the isomer shift comes out as +3.83 mm/s.", "By Löwdin's projections in the DFT code, Au's d orbitals hold 9.66 electrons, and dxy + dx²−y² − (dxz + dyz)/2 − dz² is −0.01, with z along the axis of Vzz. These counts move charge from anions to cations, so they compare only between sites with like neighbours, and to about 0.03 electron. A positive imbalance makes Vzz more positive, but uneven p orbitals, which aren't counted, often outweigh it.", "The isomer shift is against a source in Pt, from the density at the nucleus by a straight line that is fitted to the measured shifts of 12 sites. It misses those by nearly a fifth of their range, so the shift isn't given as a value."]}, "run_times": {"this_property": ["r²SCAN single point with electric field gradients (10 atoms, 1,440 k-points): 1.9 min on 4 vCPUs (Intel Xeon).", "r²SCAN single point with electric field gradients on a coarser k-mesh as a check (10 atoms, 726 k-points): 60 s on 4 vCPUs (Intel Xeon).", "r²SCAN single point (10 atoms, 294 k-points): 38 s on 4 vCPUs (AMD EPYC).", "Together these used 14 vCPU-minutes."]}}